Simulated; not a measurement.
{"formula": "Na2SrCeS4", "space_group": "P2/m", "property": "effective masses", "method": {"name": "r²SCAN without spin–orbit coupling or phonons, as the bare bands' conductivity masses, averaged over each edge's carriers at 300 K", "program": "The DFT code and BoltzTraP2 26.3.1"}, "notes": ["A carrier's mass is the harmonic mean over directions.", "The distance to the next band is the least at one k-point, among the states within 0.1 eV of the edge.", "Values are capped at 50 mₑ. A heavier mass is only rough, and the interpolation's noise can make it far too light.", "Coordinates of k are in the reciprocal axes of the conventional cell.", "The remaining notes are on the crystal's structure and ground state.", "r²SCAN leaves the 4f electron of trivalent Ce at the Fermi level, which can make an insulator a metal. A partly filled 4f shell has several states in r²SCAN, and a calculation can end in one that is up to 0.1 eV per atom above the lowest.", "The gap in r²SCAN is typically 20 to 30% too narrow, by our tests."], "caution": "Some of these results are doubtful; see the notes after them.", "values": {"electron_mass_mₑ": 27, "electron_masses_by_direction_mₑ": {"along b": 9.1, "at 8° from [101]": "over 50", "at 10° from [10−1]": "over 50"}, "electron_density_of_states_mass_mₑ": 35, "effective_density_of_conduction_states_at_300_K_per_cm3": 5.1e+21, "conduction_bottom_at": "zone-boundary point k = (0.5, 0.5, 0)", "distance_to_the_next_conduction_band_eV": 0.0, "hole_mass_mₑ": 1.8, "hole_masses_by_direction_mₑ": {"at 14° from the normal to the ab plane": 0.85, "along b": 3.5, "at 14° from a": 5.8}, "hole_density_of_states_mass_mₑ": 4.3, "effective_density_of_valence_states_at_300_K_per_cm3": 2.3e+20, "valence_top_at": "near k = (0.37, 0.03, −0.43)", "distance_to_the_next_valence_band_eV": 0.09}, "structure": {"cell": {"a": 6.996, "b": 4.156, "c": 7.207, "beta": 109.78}, "sites": [["Na", "1a", 0, 0, 0], ["Na", "1f", 0, 0.5, 0.5], ["Sr", "1e", 0.5, 0.5, 0], ["Ce", "1g", 0.5, 0, 0.5], ["S", "2m", 0.266, 0, 0.7295], ["S", "2n", 0.2679, 0.5, 0.2734]], "relaxed_in": "r²SCAN", "starting_structure": "a calculated one from the Alexandria database"}, "ground_state": {"method": "r²SCAN", "program": "dft", "energy_above_hull_meV_per_atom": 31, "magnetic_order": "none"}, "notes_on_the_results": {"notes": ["Electrons, whose edge lies at the zone-boundary point k = (0.5, 0.5, 0): 9.08 mₑ along b, 640 at 8° from [101] and 2100 at 10° from [10−1], with a harmonic mean of 26.7. Their density-of-states mass, with all bands and valleys, is 34.7 mₑ. At the edge's own wavevector, the next band lies 0.02 eV higher. Among the states within 0.1 eV of the edge, that vertical distance falls to zero.", "HSE06 puts the conduction bottom at zone-boundary point k = (0, 0.5, 0.5), so the electrons' masses may differ from these.", "The gap of these bands, 1.16 eV, is well under HSE06's with spin–orbit coupling, 1.97, so their edges may be other states than the real ones, or have other shapes.", "The conduction band may be cerium's 4f, which r²SCAN misplaces.", "A check of the slopes at some points suggests that the interpolation makes the electrons about 13% too heavy.", "The remaining notes are on the crystal's structure and ground state.", "Its Ce comes out tetravalent, with no moment, which is doubtful in a compound without N, O, F or Cl: in our tests Ce was trivalent in all 30 such compounds that had a gap and a measured structure, though most of their formulas ask for that. So the real crystal, if it exists, may have moments on Ce, and then a narrower gap or none, whatever the method's usual error."], "on_the_method": {"known_error": "We have no test on bands as narrow as its electrons', whose masses depend strongly on the functional, and whose real carriers often hop as small polarons."}}, "run_times": {"this_property": ["r²SCAN single point with band energies, 2 runs (8 atoms, 48 k-points): 7 s (bands at 1 k-point) and 18 s (bands at 78 k-points) on 4 vCPUs (Intel Xeon).", "r²SCAN single point with band energies, 4 runs (8 atoms, 48 k-points): from 7 s (bands at 287 k-points) to 12 s (bands at 320 k-points) on 16 vCPUs (Intel Xeon), summing to 39 s.", "BoltzTraP2, band interpolation and Boltzmann transport (8 atoms, 10 bands, 587 irreducible k-points): 9 s on 4 vCPUs (Intel Xeon).", "Together these used 13 vCPU-minutes."]}}